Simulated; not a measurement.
{"formula": "ZnGa2Se4", "space_group": "I-4", "property": "surface energy and band edges", "of": {"face": "(1 0 1)", "terminations": ["Se, with Ga at 0.69 Å, Se at 1.42 Å and Ga at 1.93 Å beneath it as cut", "Zn, with Se at 0.65 Å beneath it as cut"]}, "method": {"name": "r²SCAN on a slab", "program": "dft"}, "notes": ["The cut breaks 5.9 Zn–Se (2.47 Å) and 2.9 Ga–Se (2.42 Å) bonds per nm², for the two new faces together.", "The slab's two sides differ, so its energy and stress are their means, and any pair of numbers is in the order of the terminations.", "The slab is bare and stoichiometric. A learned potential (PET-OMat) chose its cut.", "The remaining notes are on the crystal's structure and ground state.", "The gap in r²SCAN is typically 20 to 30% too narrow, by our tests."], "caution": "Some of these results are doubtful; see the notes after them.", "values": {"mean_surface_energy_J_per_m2": null, "ionisation_energy_eV": null, "electron_affinity_eV": null}, "structure": {"cell": {"a": 5.569, "c": 10.929}, "sites": [["Zn", "2a", 0, 0, 0], ["Ga", "2b", 0, 0, 0.5], ["Ga", "2c", 0, 0.5, 0.25], ["Se", "8g", 0.2362, 0.257, 0.6322]], "relaxed_in": "r²SCAN", "starting_structure": "a calculated one from the Materials Project", "slab": {"atoms": 35, "thickness_A": 24.8, "surface_cell": {"a": 5.57, "b": 6.74, "gamma": 114.4}}}, "ground_state": {"method": "r²SCAN", "program": "dft", "energy_above_hull_meV_per_atom": 0, "magnetic_order": "none"}, "notes_on_the_results": {"notes": ["As cut, the slab has an electric field inside, from a polar cut or from charge that passes between its sides, and it wasn't relaxed. Another termination of this face needn't have one. Such a field tilts a slab's levels, and makes its energy depend on its thickness. So its figures are unreliable, and none is given as a value."], "on_the_method": {"known_error": "None applies, since it gives no value."}}, "run_times": {"this_property": ["The learned potential PET-OMat, first guess at the structure, which DFT may not use (7 atoms): 9 s on 4 vCPUs (AMD EPYC).", "The learned potential PET-OMat, screening and relaxations of candidate slabs, 5 runs (at most 128 atoms): from 57 s (1 face) to 4.2 min (13 faces) on 16 vCPUs (AMD EPYC), summing to 9.0 min.", "r²SCAN single point, 23 runs: from 16 s (42 atoms, 3 k-points, cell with vacuum) to 3.4 min (35 atoms, 90 k-points, cell with vacuum) on 16 vCPUs (AMD EPYC), summing to 26 min.", "r²SCAN single point, 9 runs: from 10 s (7 atoms, 63 k-points) to 71 s (28 atoms, 8 k-points, cell with vacuum) on 4 vCPUs (AMD EPYC), summing to 4.1 min.", "r²SCAN relaxation in a fixed cell, 8 runs (6 k-points, cell with vacuum): from 23 s (28 atoms, 6 steps) to 2.5 min (84 atoms, 5 steps) on 16 vCPUs (AMD EPYC), summing to 11 min.", "r²SCAN single point with band energies, 4 runs (cell with vacuum): from 74 s (42 atoms, 8 k-points, bands at 18 k-points) to 4.7 min (84 atoms, 6 k-points, bands at 17 k-points) on 16 vCPUs (AMD EPYC), summing to 12 min.", "r²SCAN single point with band energies (7 atoms, 4×4×4 k-mesh, bands at 1 k-point): 10 s on 4 vCPUs (AMD EPYC).", "HSE06 single point with band energies (7 atoms, 4×4×4 k-mesh, bands at 2 k-points): 33 s on 16 vCPUs (AMD EPYC).", "HSE06 single point, 3 runs (cell with vacuum): from 9.8 min (28 atoms, 6 k-points) to 21 min (56 atoms, 2 k-points) on 16 vCPUs (AMD EPYC), summing to 43 min.", "HSE06 single point (56 atoms, 4 k-points, cell with vacuum): 52 min on 32 vCPUs (AMD EPYC).", "Together these used 55 vCPU-hours.", "These runs were for 8 cuts of its faces together."]}}